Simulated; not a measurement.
{"series": "F between two crystals of MoSi2(110)", "what_changes": "its amount", "about": "These values are gathered from the members' own records, and the series may have further members that aren't given here. A pair of members is compared in the methods that have both. The methods disagree on it if two put it in opposite orders, each by more than any stated margin, and it's otherwise too close to tell if one is within that margin. Signs are counted likewise. A percentage is null where the mean size is within the margin. Agreement between methods doesn't show that they're right.", "quantities": [{"quantity": "the specific resistance at 300 K, in fΩ m²", "methods_and_checks": ["Landauer transmission at zero bias between perfect leads, by plane-wave DFT, with every method on one structure. The value is 1/G − (1/G₁ + 1/G₂)/2, where G₁ and G₂ are the ballistic conductances of the two leads alone. A join with foreign atoms is in the lowest form that was found with the conductors' faces free to rearrange, and not as a process would leave it. Leads of one conductor are aligned or twinned, so their clean join has no ordinary grain boundary and little or no resistance, whereas two conductors' has its own. Its values can differ twofold between nearly tied forms, or between repeats. This method missed its lab check. On sharp joins of 27 pairs of elemental metals, the main method differed from the resistances measured in cold, mostly sputtered multilayers by a factor of 1.8 on average, with 16 too high, and several off by over threefold. A magnet counted by a quarter of the sum of its two spins' resistances. Without the 4 pairs that mix most in those samples the mean factor was 1.6. Where two pairs' measurements differ by over 75%, it ordered them rightly 83% of the time. Through a layer of h-BN it was many orders of magnitude under the one measurement, whose transferred sheet may not have been in clean contact. We found no usable measurement for a conducting liner, a residue or a compound's join."], "members": [{"member": "about 3 F atoms per nm²", "note": "It has 2.8 per nm². From the bottom up, the repeat's layers of atoms around the F are 8 Si + 4 Mo / 6 Si + 3 Mo + 2 F / 8 Si + 4 Mo, with 2.2 and 2.2 Å between their mean heights. The plane there that the fewest bonds between the leads' atoms cross has 75% as many as in the lower crystal, counting a bond as fading from 2.68 to 3.0 Å. r²SCAN's resistance is with spin, and with moments of up to 0.7 μB at or near the join. Without spin the same structure has 15.6 fΩ m² (76% less). PBEsol and LDA kept moments too, so the value without spin needn't be the truer one. In r²SCAN, PBEsol and LDA: a crystal has few channels. In LDA: some or all of the moments that the run started with faded. The largest moment between the leads is 0.7 μB in r²SCAN, 0.4 μB in PBEsol and 0.2 μB in LDA. Other forms, in r²SCAN: 13 (0.02 J/m² higher, and with no moments) and 13.4 (0.04 J/m² higher, and with no moments).", "r²SCAN": 65.5, "PBEsol": 28.9, "LDA": 17.5}, {"member": "about 7.5 F atoms per nm²", "note": "It has 7.1 per nm². From the bottom up, the repeat's layers of atoms around the F are 8 Si + 4 Mo / 6 Si + 3 F + 3 Mo / 6 Si + 3 Mo + 2 F / 8 Si + 4 Mo, with 2.3, 2.2 and 2.2 Å between their mean heights. The plane there that the fewest bonds between the leads' atoms cross has 67% as many as in the lower crystal, counting a bond as fading from 2.68 to 3.0 Å. In r²SCAN, PBEsol and LAK: a crystal has few channels. Other forms, in r²SCAN: 17.2 (0.05 J/m² higher) and 14.9 (0.09 J/m² higher).", "r²SCAN": 13.3, "PBEsol": 13.0, "LAK": 13.8}, {"member": "about 12 F atoms per nm²", "note": "It has 11.3 per nm². From the bottom up, the repeat's layers of atoms around the F are 8 Si + 4 Mo / 3 F / 5 F + 3 Si (over 0.8 Å) / 1 Mo / 7 Si + 4 Mo, with 2.4, 0.9, 1.9 and 0.8 Å between their mean heights. One plane there is crossed by no bond of under 3.0 Å between the leads' atoms. In r²SCAN, PBEsol and LAK: a crystal has few channels. Other forms, in r²SCAN: 178 (0.06 J/m² higher, and with moments of up to 0.8 μB) and 203 (0.07 J/m² higher).", "r²SCAN": 645.0, "PBEsol": 409.0, "LAK": 685.0}], "agreement": {"margin": 0.02, "all methods": {"on_each_member's_sign": {"agree": 3, "disagree": 0}, "on_each_pair's_order": {"agree": 3, "disagree": 0}}, "PBEsol against r²SCAN": {"on_each_member's_sign": {"agree": 3, "disagree": 0}, "on_each_pair's_order": {"agree": 3, "disagree": 0}, "mean_difference": -91.0, "mean_absolute_difference_as_percent_of_the_mean_size": 37.7, "mean_absolute_difference_in_changes_between_members_as_percent_of_their_mean_size": 37.3}, "LAK against r²SCAN": {"on_each_member's_sign": {"agree": 2, "disagree": 0}, "on_each_pair's_order": {"agree": 1, "disagree": 0}, "mean_difference": 20.2, "mean_absolute_difference_as_percent_of_the_mean_size": 6.2, "mean_absolute_difference_in_changes_between_members_as_percent_of_their_mean_size": 6.3}}}, {"quantity": "the least work of separation that was found, with the foreign atoms free to take either face, in J/m²", "methods_and_checks": ["Plane-wave DFT, at 0 K, with the other methods as single points. A join with foreign atoms is in the lowest form that was found with the conductors' faces free to rearrange, and not as a process would leave it. Leads of one conductor are aligned or twinned, so their clean join has no ordinary grain boundary and little or no resistance, whereas two conductors' has its own. Its values can differ twofold between nearly tied forms, or between repeats. The work of separation is the least that was found for a cut at the join, with the foreign atoms free to take any place on either face, so a fast crack may need more. The leads' atoms only relax after each such move, though that can rebuild a face. None comes from or goes to the bulk on parting, so the faces keep any vacancies of the join. Works of adhesion missed our lab check, on 12 similar pairs, nearly all with Cu. Clean cells at 0 K differed from the measurements, most of which were made hot, by 99% of their size on average (10 too high)."], "members": [{"member": "about 3 F atoms per nm²", "note": "It has 2.8 per nm². From the bottom up, the repeat's layers of atoms around the F are 8 Si + 4 Mo / 6 Si + 3 Mo + 2 F / 8 Si + 4 Mo, with 2.2 and 2.2 Å between their mean heights. The plane there that the fewest bonds between the leads' atoms cross has 75% as many as in the lower crystal, counting a bond as fading from 2.68 to 3.0 Å. On parting, 2 Si of the leads moved by over 1 Å (up to 3.2), and the work includes whatever that rebuilding gains.", "r²SCAN": 3.05, "PBEsol": 3.36, "RPBE": 2.51}, {"member": "about 7.5 F atoms per nm²", "note": "It has 7.1 per nm². From the bottom up, the repeat's layers of atoms around the F are 8 Si + 4 Mo / 6 Si + 3 F + 3 Mo / 6 Si + 3 Mo + 2 F / 8 Si + 4 Mo, with 2.3, 2.2 and 2.2 Å between their mean heights. The plane there that the fewest bonds between the leads' atoms cross has 67% as many as in the lower crystal, counting a bond as fading from 2.68 to 3.0 Å. On parting, 1 Si of the leads moved by over 1 Å (up to 2.8), and the work includes whatever that rebuilding gains.", "r²SCAN": 2.18, "PBEsol": 2.38, "RPBE": 1.52}, {"member": "about 12 F atoms per nm²", "note": "It has 11.3 per nm². From the bottom up, the repeat's layers of atoms around the F are 8 Si + 4 Mo / 3 F / 5 F + 3 Si (over 0.8 Å) / 1 Mo / 7 Si + 4 Mo, with 2.4, 0.9, 1.9 and 0.8 Å between their mean heights. One plane there is crossed by no bond of under 3.0 Å between the leads' atoms. On parting, 1 Si of the leads moved by over 1 Å (up to 1.3), and the work includes whatever that rebuilding gains. A small or negative work, as in RPBE, is unsure, since these methods have no long-range dispersion and only r²SCAN relaxed the gap.", "r²SCAN": 0.36, "PBEsol": 0.28, "RPBE": 0.06}], "agreement": {"margin": 0.05, "all methods": {"on_each_member's_sign": {"agree": 3, "disagree": 0}, "on_each_pair's_order": {"agree": 3, "disagree": 0}}, "PBEsol against r²SCAN": {"on_each_member's_sign": {"agree": 3, "disagree": 0}, "on_each_pair's_order": {"agree": 3, "disagree": 0}, "mean_difference": 0.143, "mean_absolute_difference_as_percent_of_the_mean_size": 10.6, "mean_absolute_difference_in_changes_between_members_as_percent_of_their_mean_size": 14.5}, "RPBE against r²SCAN": {"on_each_member's_sign": {"agree": 3, "disagree": 0}, "on_each_pair's_order": {"agree": 3, "disagree": 0}, "mean_difference": -0.5, "mean_absolute_difference_as_percent_of_the_mean_size": 26.8, "mean_absolute_difference_in_changes_between_members_as_percent_of_their_mean_size": 13.4}}}]}